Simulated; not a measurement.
{"formula": "BaCuTiS3", "space_group": "Cmcm", "property": "orbital make-up of the electronic states", "method": {"name": "r²SCAN, with Löwdin's projections of the states", "program": "our DFT code", "known_error": "In our tests on 61 crystals, our DFT code and VASP agreed within 0.05 eV on a centre and 1 point on a share nine times in ten, but another choice of orbitals often changes a share by 10 to 60% of itself, and typically moves a centre by 0.1 eV, or by 0.3 for an early metal's d and 0.7 for a metal's p."}, "notes": ["Our DFT code projects the states on free atoms' orbitals, made orthogonal by Löwdin's method, and our own script averages over energy, so counts and shares are approximate.", "A shell's centre is the mean energy of the middle 80% of its filled states, over all its element's atoms, and its marks are the means around their 10% and 90% points. Its count includes its share of the bonds, so a formally empty shell has one too.", "Energies are from the valence-band top, and states are counted down to −12 eV, or −17 for Ba 5p, Ti 3d and S 3p. A shell may have gaps between its marks, so its centre is a mean and needn't be a level. Weight in a distant band can pull a mark far out, and the centre too.", "The shares of the highest filled and the lowest empty state are means over any states that are degenerate with them. Those within 0.3 eV can differ, since a flatter band nearby can outweigh that state.", "The rest of the states lies in shells that aren't named, such as most elements' outer s, or in no orbital, as between the atoms. Most metals' empty p shells aren't projected on, so their neighbours' counts and shares take in part of that weight.", "The empty d shell of Ba is projected on for the shares, and not for the counts.", "The d shell of Ba is wide enough to take in part of the neighbours' states, so its weight in the filled states can be too high.", "These states are calculated without spin–orbit coupling, which would split Ba 5p.", "The remaining notes are on the crystal's structure and ground state.", "r²SCAN can choose the wrong magnetic order, or give one to a crystal that really has none."], "caution": "The crystal's structure or ground state is in some doubt; see the notes after the results.", "structure": {"cell": {"a": 3.868, "b": 13.357, "c": 9.533}, "sites": [["Ba", "4c", 0, 0.251, 0.25], ["Cu", "4c", 0, 0.5306, 0.25], ["Ti", "4a", 0, 0, 0], ["S", "4c", 0, 0.9366, 0.25], ["S", "8f", 0, 0.3767, 0.5497]], "relaxed_in": "r²SCAN", "starting_structure": "a calculated one from the Alexandria database"}, "values": {"filled_shells": {"Ba 5p": {"electrons_per_atom": 6.0, "centre_eV": -13.47, "lower_mark_eV": -14.5, "upper_mark_eV": -12.5}, "Cu 3d": {"electrons_per_atom": 9.7, "centre_eV": -2.87, "lower_mark_eV": -4.6, "upper_mark_eV": -1.4}, "Ti 3d": {"electrons_per_atom": 2.7, "centre_eV": -2.46, "lower_mark_eV": -6.9, "upper_mark_eV": -0.1}, "S 3p": {"electrons_per_atom": 5.1, "centre_eV": -3.79, "lower_mark_eV": -5.6, "upper_mark_eV": -1.5}}, "shares_within_0.3_eV_of_the_valence_band_top_percent": {"Ti 3d": 81, "S 3p": 13, "Ba 5d": 2, "Cu 3d": 2, "the rest": 3}, "shares_within_0.3_eV_of_the_conduction_band_bottom_percent": {"Ti 3d": 87, "S 3p": 5, "Cu 3d": 2, "Ba 5d": 1, "the rest": 4}, "shares_of_the_highest_filled_state_percent": {"Ti 3d": 73, "S 3p": 23, "Cu 3d": 2, "Ba 5d": 1, "the rest": 2}, "shares_of_the_lowest_empty_state_percent": {"Ti 3d": 94, "Ba 5d": 1, "S 3p": 1, "the rest": 5}, "other_spins_edge_below_the_valence_band_top_eV": 0.56, "other_spins_edge_above_the_conduction_band_bottom_eV": 0.33, "top_and_bottom_have_opposite_spins": false}, "ground_state": {"method": "r²SCAN", "program": "our DFT code", "energy_above_hull_meV_per_atom": 44, "magnetic_order": "ferromagnetic", "kind_of_order_is_decided_in_this_method": false}, "notes_on_the_results": {"notes": ["The highest energy at which Ba 5p holds most of the states is −13.16 eV, with no empty range between that and the next filled states.", "The remaining notes are on the crystal's structure and ground state.", "The magnetic order is undecided, since the lowest states are too close to rank with confidence.", "Without a U, the gap in r²SCAN of a compound with moments on an open d shell can be several times too narrow."]}, "run_times": {"this_property": ["Our DFT code, r²SCAN single point with density of states, 2 runs (12 atoms, 192 k-points, 1,350-point k-mesh for the density of states, spin-polarised): 66 to 67 s each on 16 vCPUs (AMD EPYC).", "Of these, the runs added for the analysis of the shells (methods run: r²SCAN) used 18 vCPU-minutes.", "Of these, the runs added for the analysis of the band edges (methods run: r²SCAN) used 18 vCPU-minutes.", "A calculation may also rest on runs that weren't added for it."]}}